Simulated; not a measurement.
{"formula": "C4H6N6O5", "space_group": "P2_1", "property": "Bader charges", "method": {"name": "r²SCAN+rVV10, with Bader's analysis of the density", "program": "our DFT code", "known_error": "In our tests on over 100 crystals, our DFT code's and VASP's mean charges of an element differed by 0.01 e in the median, and by about 0.3 e at most, in perchlorates, where our DFT code's match a calculation with all the electrons."}, "notes": ["Sites are numbered by element in the order of the structure's list, and are given only where an element's atoms differ by 0.05 e or more.", "A Bader charge is not an oxidation state: in a salt it's usually smaller, and in an alloy it also counts how the atoms share the space.", "Our own script averages the atoms' charges, and gives any maximum of the density on a bond between two like atoms of a non-metal or metalloid to those atoms.", "The remaining notes are on the crystal's structure and ground state.", "In a crystal of molecules, the gap in r²SCAN+rVV10 was typically 35 to 45% narrower than by G₀W₀ in our tests."], "structure": {"cell": {"a": 6.523, "b": 5.379, "c": 11.363, "beta": 96.71}, "sites": [["C", "2a", 0.029, 0, 0.1525], ["C", "2a", 0.0387, 0.8809, 0.7229], ["C", "2a", 0.2543, 0.7143, 0.8992], ["C", "2a", 0.3465, 0.994, 0.6125], ["H", "2a", 0.1191, 0.3637, 0.3184], ["H", "2a", 0.0695, 0.07, 0.753], ["H", "2a", 0.3055, 0.0797, 0.526], ["H", "2a", 0.3695, 0.4223, 0.0158], ["H", "2a", 0.3658, 0.1339, 0.6818], ["H", "2a", 0.4897, 0.8916, 0.6123], ["O", "2a", 0.0193, 0.4708, 0.6038], ["O", "2a", 0.2659, 0.577, 0.4991], ["O", "2a", 0.2866, 0.7163, 0.1905], ["O", "2a", 0.3455, 0.0999, 0.2461], ["O", "2a", 0.3862, 0.8768, 0.9063], ["N", "2a", 0.0765, 0.3614, 0.9264], ["N", "2a", 0.0673, 0.7176, 0.8259], ["N", "2a", 0.1554, 0.615, 0.5773], ["N", "2a", 0.185, 0.8257, 0.6407], ["N", "2a", 0.2349, 0.9332, 0.2003], ["N", "2a", 0.2515, 0.4905, 0.9564]], "relaxed_in": "r²SCAN+rVV10", "starting_structure": "a measured one from the Crystallography Open Database"}, "values": {"mean_charges_e": {"C": 1.13, "H": 0.19, "O": -0.64, "N": -0.4}, "charges_of_unlike_sites_e": {"C1": 1.5, "C2": 0.73, "C3": 1.95, "C4": 0.33, "H1": 0.16, "H2": 0.12, "H3": 0.09, "H4": 0.56, "H5": 0.08, "H6": 0.1, "O1": -0.54, "O2": -0.5, "O3": -0.46, "O4": -0.47, "O5": -1.25, "N1": -0.67, "N2": -1.25, "N3": 0.69, "N4": -0.72, "N5": 0.37, "N6": -0.82}, "mean_basin_volumes_Å3": {"C": 6.3, "H": 4.9, "O": 16.3, "N": 10.0}}, "ground_state": {"method": "r²SCAN+rVV10", "program": "our DFT code", "energy_above_hull_meV_per_atom": 520, "magnetic_order": "none"}, "notes_on_the_results": {"notes": ["The remaining notes are on the crystal's structure and ground state.", "Its volume ends 6% smaller than in the measured structure from which it began. The calculation leaves out thermal and zero-point expansion."]}, "run_times": {"this_property": ["Our DFT code, r²SCAN+rVV10 single point with Bader charges (42 atoms, 108 k-points): 44 s on 16 vCPUs (Intel Xeon)."]}}